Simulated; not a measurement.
{"formula": "Ba2CrO4", "space_group": "P2_1/c", "property": "surface energy and band edges", "of": {"face": "(0 1 0)", "termination": "half a plane of Ba2O2, with Ba at 1.21 Å beneath it as cut", "pattern": "2 of 2 that end so"}, "method": {"name": "r²SCAN+U (U = 1 eV on Cr) on a slab", "program": "dft", "known_error": "Magnets with a gap are untested, and on ten faces of other crystals ionisation energies were on average 0.8 eV too low in r²SCAN and 0.4 eV off in HSE06, and up to 1.7 and 1.1 too low. No slab in those tests had a U."}, "notes": ["The slab was started in the crystal's magnetic order, and no other was tried at the face.", "The moments are sizes, for each element's outermost atoms, however deep those lie. Each is within a sphere whose radius is about 0.4 of its atom's shortest bond, so a change in that bond at the face changes the value by that alone.", "The cut leaves half of one plane on each side, and a face that ends in a whole plane can have very different values.", "In the slab's middle, the orbitals that have a U started from the crystal's own filling. Near its faces they went on from a thinner slab's, which had started from that too. The free atoms were slightly shaken. The outer ions' other fillings weren't searched, and one may lie lower.", "The slab is bare and stoichiometric. A learned potential (PET-OMat) chose its cut and starting positions, from which r²SCAN+U relaxed it, with its middle held. A reconstruction may have been missed.", "The remaining notes are on the crystal's structure and ground state.", "In our tests on oxides, the gap in r²SCAN with a U missed measured ones by 0.5 eV on average, and was about as often too wide as too narrow.", "r²SCAN+U can choose the wrong magnetic order, or give one to a crystal that really has none.", "With a U, an order of the d orbitals can distort a crystal far more than it really does."], "caution": "The crystal's structure or ground state is in some doubt; see the notes after the results.", "structure": {"cell": {"a": 5.972, "b": 7.636, "c": 11.801, "beta": 117.61}, "sites": [["Ba", "4e", 0.0358, 0.0023, 0.3035], ["Ba", "4e", 0.3156, 0.1533, 0.0742], ["Cr", "4e", 0.3367, 0.7184, 0.0803], ["O", "4e", 0.1477, 0.678, 0.6404], ["O", "4e", 0.2198, 0.6847, 0.4246], ["O", "4e", 0.2992, 0.0089, 0.5758], ["O", "4e", 0.3451, 0.217, 0.8346]], "relaxed_in": "r²SCAN+U (U = 1 eV on Cr)", "starting_structure": "a measured one from the Crystallography Open Database", "slab": {"atoms": 84, "thickness_A": 22.9, "surface_cell": {"a": 5.97, "b": 10.47, "gamma": 87.3}}}, "values": {"surface_energy_J_per_m2": 0.71, "ionisation_energy_eV": 2.41, "electron_affinity_eV": 0.54, "tensile_surface_stress_averaged_over_directions_N_per_m": 0.6, "outer_atoms_move_out_from_slab_middle_A": {"Ba": -0.19, "O": -0.12}, "moment_within_spheres_of_topmost_atoms_μB": {"Cr": 1.46}, "their_moment_within_spheres_in_the_crystal_μB": {"Cr": 1.48}}, "ground_state": {"method": "r²SCAN+U", "program": "dft", "energy_above_hull_meV_per_atom": 0, "magnetic_order": "ferrimagnetic", "kind_of_order_is_decided_in_this_method": false}, "notes_on_the_results": {"notes": ["A calculation of the band edges in HSE06 failed.", "The cut breaks 25.6 Ba–O (2.58 to 3.35 Å) bonds per nm², besides 3.2 Ba–O (3.55 Å) contacts, for the two new faces together.", "Another cut of this face gives 0.71 J/m².", "The remaining notes are on the crystal's structure and ground state.", "The crystal's relaxation began in space group Pna2_1 with 28 atoms in the primitive cell, and didn't keep that symmetry.", "The magnetic order is undecided, since the lowest states are too close to rank with confidence."]}, "run_times": {"this_property": ["The learned potential PET-OMat, first guess at the structure, which DFT may not use (28 atoms): 10 s on 4 vCPUs (Intel Xeon).", "The learned potential PET-OMat, screening and relaxations of candidate slabs, 4 runs: from 2.2 min (at most 96 atoms, 1 face) to 10 min (at most 96 atoms, 12 faces) on 16 vCPUs (AMD EPYC), summing to 19 min.", "r²SCAN+U relaxation in a fixed cell, 15 runs (spin-polarised): from 65 s (28 atoms, 9 k-points, cell with vacuum, 5 steps) to 7.2 min (56 atoms, 6 k-points, cell with vacuum, 26 steps) on 16 vCPUs (AMD EPYC), summing to 46 min.", "r²SCAN+U single point, 20 runs (spin-polarised): from 21 s (28 atoms, 6 k-points, cell with vacuum) to 5.1 min (84 atoms, 15 k-points, cell with vacuum) on 16 vCPUs (AMD EPYC), summing to 28 min.", "r²SCAN+U single point with band energies, 6 runs (spin-polarised): from 21 s (28 atoms, 18 k-points, bands at 1 k-point) to 9.2 min (84 atoms, 15 k-points, bands at 22 k-points, cell with vacuum) on 16 vCPUs (AMD EPYC), summing to 30 min.", "HSE06 single point with band energies (28 atoms, 18 k-points, bands at 4 k-points, spin-polarised): 1.9 min on 16 vCPUs (AMD EPYC).", "HSE06 single point, 2 runs (28 atoms, 6 k-points, spin-polarised, cell with vacuum): 16 to 35 min each on 16 vCPUs (AMD EPYC).", "HSE06 single point, unfinished, 3 runs (56 atoms, 6 k-points, spin-polarised, cell with vacuum): 5.0 h each on 16 vCPUs (AMD EPYC), summing to 15 h.", "Together these used 287 vCPU-hours.", "These runs were for 6 cuts of its faces together."]}}